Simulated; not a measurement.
{"formula": "InGa5Al", "space_group": "P4/mmm", "property": "orbital make-up of the electronic states", "method": {"name": "r²SCAN, with Löwdin's projections of the states", "program": "our DFT code", "known_error": "In our tests on 61 crystals, our DFT code and VASP agreed within 0.05 eV on a centre and 1 point on a share nine times in ten, but another choice of orbitals often changes a share by 10 to 60% of itself, and typically moves a centre by 0.1 eV, or by 0.3 for an early metal's d and 0.7 for a metal's p."}, "notes": ["Our DFT code projects the states on free atoms' orbitals, made orthogonal by Löwdin's method, and our own script averages over energy, so counts and shares are approximate.", "A shell's centre is the mean energy of the middle 80% of its filled states, over all its element's atoms, and its marks are the means around their 10% and 90% points. Its count includes its share of the bonds, so a formally empty shell has one too.", "Energies are from the Fermi level, and states are counted down to −17 eV. A shell may have gaps between its marks, so its centre is a mean and needn't be a level. Weight in a distant band can pull a mark far out, and the centre too.", "Densities of states are of both spins, and are converged to about 5%, except beside narrow peaks and in dips. Those at the Fermi level are averaged over about 0.1 eV, so beside a steep edge they take in its tail.", "The rest of the states lies in shells that aren't named, such as most elements' outer s, or in no orbital, as between the atoms.", "These states are calculated without spin–orbit coupling, which would split In 5p."], "structure": {"cell": {"a": 4.046, "c": 8.357}, "sites": [["In", "1a", 0, 0, 0], ["Ga", "1b", 0, 0, 0.5], ["Ga", "4i", 0, 0.5, 0.2577], ["Al", "1d", 0.5, 0.5, 0.5]], "relaxed_in": "r²SCAN", "starting_structure": "a calculated one from the Alexandria database"}, "values": {"filled_shells": {"In 5s": {"electrons_per_atom": 1.1, "centre_eV": -4.87, "lower_mark_eV": -8.9, "upper_mark_eV": -1.0}, "In 5p": {"electrons_per_atom": 1.7, "centre_eV": -3.78, "lower_mark_eV": -8.8, "upper_mark_eV": -0.6}, "Ga 4s": {"electrons_per_atom": 1.2, "centre_eV": -5.5, "lower_mark_eV": -10.2, "upper_mark_eV": -1.1}, "Ga 4p": {"electrons_per_atom": 1.9, "centre_eV": -4.25, "lower_mark_eV": -9.2, "upper_mark_eV": -0.8}, "Al 3p": {"electrons_per_atom": 1.8, "centre_eV": -5.09, "lower_mark_eV": -10.0, "upper_mark_eV": -1.0}}, "states_at_the_fermi_level_per_eV_per_atom": 0.34, "mean_states_per_eV_per_atom_in_ranges_from_the_fermi_level": {"−1.5 to 0 eV": 0.36, "−0.3 to 0 eV": 0.35, "0 to 0.3 eV": 0.37, "0 to 1.5 eV": 0.39}, "shares_at_the_fermi_level_percent": {"Ga 4p": 49, "Ga 4s": 21, "In 5p": 11, "Al 3p": 7, "In 5s": 5, "the rest": 8}, "states_at_the_fermi_level_per_eV_per_atom_of_its_element": {"In 5s": 0.11, "In 5p": 0.25, "Ga 4s": 0.099, "Ga 4p": 0.23, "Al 3p": 0.17}}, "ground_state": {"method": "r²SCAN", "program": "our DFT code", "energy_above_hull_meV_per_atom": 104, "magnetic_order": "none"}, "notes_on_the_results": {"notes": ["Within 1.5 eV of the Fermi level the density of states, per eV and atom and averaged over about 0.1 eV, is highest (0.44) at +1.20 eV. Within 1.5 eV of the Fermi level it is lowest (0.31) at −1.05 eV."]}, "run_times": {"this_property": ["Our DFT code, r²SCAN single point with density of states (7 atoms, 405 k-points, 2,048-point k-mesh for the density of states): 62 s on 4 vCPUs (Intel Xeon)."]}}